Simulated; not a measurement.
{"formula": "YOF", "space_group": "P4/nmm", "property": "point defect", "of": {"defect": "Sm on Y's site"}, "method": {"name": "r²SCAN supercell at one k-point, searched from several starting structures in PBEsol, corrected for its size, and set against HSE06's band edges, with the 4f electrons of Sm held in the core, as many as Sm³⁺ has", "program": "VASP 6.6.1, with our DFT code for the band edges and the permittivity, and pydefect 0.10.1 for the correction", "known_error": "This sort of defect wasn't checked systematically, but donors' levels deeper than 0.1 eV were 0.4 eV from measured ones on average, and anion vacancies' 0.6 eV; any level at which the 4f shell of Sm gains or loses an electron is missing, and so is any charge that needs one; formation energies were 0.5 eV off for Schottky and Frenkel pairs, nearly all in halides, and a like calculation of neutral oxygen vacancies was 0.8 eV off."}, "notes": ["Charges from +2 to −4 were calculated, in a supercell of 60 atoms whose images lie 10.2 Å apart. There, at one mean-value k-point, away from Γ, VASP relaxed 22 defect structures with PBEsol, and then, with r²SCAN, the best at each charge that the defect held. A relaxation stops, often at its first step in the second functional, once it is predicted to gain under 4 meV more in the first or 8 meV in the second, and that gain is counted. One that runs out of steps may have up to 50 meV left. The size correction (after Kumagai and Oba) uses a static permittivity of 9.2 to 15.8 by axis.", "An electron that might trap itself beside it wasn't sought. Only the nearest neighbours are listed, so longer bonds may be left out.", "The remaining notes are on the crystal's structure and ground state.", "A real form can lie above another if it is made at high pressure or temperature. DFT can also misrank two forms, as r²SCAN puts rutile above anatase, and hcp Co above bcc.", "The gap in r²SCAN is typically 20 to 30% too narrow, by our tests."], "caution": "Some of these results are doubtful; see the notes after them.", "values": {"stable_charges": null, "transition_levels": null, "formation_energy_with_fermi_level_at_valence_band_top_eV": null, "formation_energy_with_fermi_level_in_mid_gap_eV": null}, "structure": {"origin_choice": 2, "cell": {"a": 3.833, "c": 5.45}, "sites": [["Y", "2c", 0.25, 0.25, 0.2113], ["O", "2a", 0.75, 0.25, 0], ["F", "2b", 0.75, 0.25, 0.5]], "relaxed_in": "r²SCAN", "starting_structure": "a calculated one from the Materials Project"}, "ground_state": {"method": "r²SCAN", "program": "our DFT code", "energy_above_hull_meV_per_atom": 17, "magnetic_order": "none"}, "notes_on_the_results": {"notes": ["The band edges are HSE06's, by our DFT code, 6.6 eV apart. Aligned by the mean electrostatic potential, HSE06's valence-band top lies 0.73 eV below r²SCAN's, and its conduction-band bottom 0.34 eV above r²SCAN's, whose gap is 5.57 eV with the supercell's settings. Unless it is said below, a deep level stays put while those edges move, so its depth changes by that edge's shift.", "The defect's levels aren't settled, since at a charge of −3 and −4 the whole cell rearranged. Started from the same rearrangement, the perfect supercell gains nothing that matters in PBEsol, so the rearrangement is the defect's own, and reaches too far for this cell.", "The study goes on without counting those runs of the defect, so none of the numbers below is settled. As the Fermi level rises through the gap, the defect's charge goes from +1 to 0, then −1, then −2. (+1/0) lies 0.91 eV above the valence-band top and 5.73 eV below the conduction-band bottom: its hole traps itself on a pair of O that were 2.71 Å apart. That comes from the closed shell's own orbital, counted from the band edge, which avoids the self-interaction that spreads such a carrier. This level moves with that edge, so HSE06's shift is no part of its depth. This study doesn't try the perfect crystal, which may trap a hole as deeply by itself. (0/−1) lies 6.10 eV above the valence-band top and 0.54 eV below the conduction-band bottom. (−1/−2) lies 6.10 eV above the valence-band top and 0.53 eV below the conduction-band bottom.", "At a charge of 0, it has 4 O at 2.29 Å and 4 F at 2.49 Å, where Y had 4 O at 2.24 Å and 4 F at 2.48 Å. At a charge of −1, with one unpaired electron and 59% of the atoms' spin on one Sm and four Y, it has 4 O at 2.30 Å and 4 F at 2.56 Å, where Y had 4 O at 2.24 Å and 4 F at 2.48 Å. At a charge of −2, it has 4 O at 2.34 Å and 4 F at 2.59 Å, where Y had 4 O at 2.24 Å and 4 F at 2.48 Å, and lies 0.3 Å off the site. At a charge of +1 the defect has the trapped hole. It is shared by two O, which close from 2.71 to 2.43 Å and hold 44% and 27% of its orbital.", "Formation energy, not settled: 0.14 eV with the Fermi level in mid-gap (−0.76 eV at the valence-band top and −0.93 eV at the conduction-band bottom), under the conditions of growth that favour the defect most, with chemical potentials, counted from the elements at 0 K, of 0.00 eV for Sm and −0.10 eV for Y, in equilibrium with solid SmOF from the Materials Project. Where the energy is below zero, the defect would form until it had moved the Fermi level.", "At a charge of +1 the defect can capture an electron from the conduction-band bottom, which frees 5.73 eV. Its luminescence isn't settled, since its levels aren't, so these numbers are only for information. The atoms then move, by 3.0 amu^½ Å in mass-weighted distance, and give 1.48 eV to phonons, so the emission peaks at 4.25 eV. Of that relaxation, 0.46 eV is the correction for the cell's size, mostly for the ions' polarisation beyond it. The motion and its forces are only those within the cell. By the forces that set off that motion, the phonons' mean energy is 48 meV, and so the Huang–Rhys factor is 31. That makes the band 0.63 eV wide at half its height in the cold, and 0.74 eV at 300 K. The two states' parabolas cross 3.0 eV up, which is the classical barrier to capture without light. Any error in HSE06's gap passes into these energies.", "At a charge of −3 and −4 at least one starting structure didn't settle, or rearranged the whole cell, and is left out. The 4f electrons of Sm are held in the core, so any band edge, level or trapping that they would bring is left out.", "These further numbers aren't settled. States at a charge of −3 and −4 aren't counted, since the whole cell rearranged. If they are counted, then by r²SCAN's own states, at 0, −1, −2, −3 and −4, without the trapped one, (0/−4) lies 0.64 eV below the conduction-band bottom, and the uncounted state at a charge of −3 misses being stable by 0.17 eV.", "The remaining notes are on the crystal's structure and ground state.", "The crystal lies 17 meV per atom above another structure of this formula, a measured one (COD 2106385) in space group R-3m."]}, "run_times": {"this_property": ["Our DFT code, r²SCAN single point (6 atoms, 108 k-points): 4 s on 4 vCPUs (AMD EPYC).", "Our DFT code, HSE06 single point with band energies (6 atoms, 64 k-points, bands at 4 k-points): 15 s on 16 vCPUs (AMD EPYC).", "Our DFT code, r²SCAN single point with band energies (6 atoms, 216 k-points, bands at 4 k-points): 5 s on 4 vCPUs (AMD EPYC).", "Our DFT code, r²SCAN DFPT Γ-point phonons, permittivity and Born charges with their ground state (6 atoms, 108 k-points, 108-point k-mesh for the density and further k-points of its own for the field's response): 17 s on 4 vCPUs (AMD EPYC).", "pydefect, finite-size charge corrections, 32 runs: 2 to 3 s each on 4 vCPUs, summing to 69 s.", "Its runs, timed or not, include those on the perfect crystal, and any on an element, but not those behind its hull of competing phases."]}}